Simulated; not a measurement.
{"formula": "Cs3Ca2SnCl9", "space_group": "P-3m1", "property": "orbital make-up of the electronic states", "method": {"name": "r²SCAN+rVV10, with Löwdin's projections of the states", "program": "our DFT code", "known_error": "In our tests on 61 crystals, our DFT code and VASP agreed within 0.05 eV on a centre and 1 point on a share nine times in ten, but another choice of orbitals often changes a share by 10 to 60% of itself, and typically moves a centre by 0.1 eV, or by 0.3 for an early metal's d and 0.7 for a metal's p."}, "notes": ["Our DFT code projects the states on free atoms' orbitals, made orthogonal by Löwdin's method, and our own script averages over energy, so counts and shares are approximate.", "A shell's centre is the mean energy of the middle 80% of its filled states, over all its element's atoms, and its marks are the means around their 10% and 90% points. Its count includes its share of the bonds, so a formally empty shell has one too.", "Energies are from the valence-band top, and states are counted down to −17 eV. A shell may have gaps between its marks, so its centre is a mean and needn't be a level. Weight in a distant band can pull a mark far out, and the centre too.", "The shares of the highest filled and the lowest empty state are means over any states that are degenerate with them. Those within 0.3 eV can differ, since a flatter band nearby can outweigh that state.", "The rest of the states lies in shells that aren't named, such as most elements' outer s, or in no orbital, as between the atoms. Most metals' empty p shells aren't projected on, so their neighbours' counts and shares take in part of that weight.", "The empty d shell of Ca is projected on for the shares, and not for the counts.", "The empty d shell of Cs isn't projected on, so the other atoms' shares take in part of that weight.", "The d shell of Ca is wide enough to take in part of the neighbours' states, so its weight in the filled states can be too high.", "These states are calculated without spin–orbit coupling, which would split Cs 5p and Sn 5p.", "The remaining notes are on the crystal's structure and ground state.", "The gap of a halide in r²SCAN+rVV10 is typically 25 to 35% too narrow, by our tests.", "With spin–orbit coupling a gap in r²SCAN+rVV10 is usually too narrow, so it needn't be nearer the real one than the gap without."], "structure": {"cell": {"a": 7.674, "c": 9.409}, "sites": [["Cs", "1a", 0, 0, 0], ["Cs", "2d", "1/3", "2/3", 0.3352], ["Ca", "2d", "1/3", "2/3", 0.8395], ["Sn", "1b", 0, 0, 0.5], ["Cl", "3e", 0.5, 0, 0], ["Cl", "6i", 0.1699, 0.8301, 0.6718]], "relaxed_in": "r²SCAN+rVV10", "starting_structure": "a calculated one from the Alexandria database"}, "values": {"filled_shells": {"Cs 5p": {"electrons_per_atom": 6.0, "centre_eV": -7.38, "lower_mark_eV": -7.4, "upper_mark_eV": -7.3}, "Sn 5s": {"electrons_per_atom": 1.9, "centre_eV": -4.12, "lower_mark_eV": -7.6, "upper_mark_eV": 0.0}, "Sn 5p": {"electrons_per_atom": 1.3, "centre_eV": null, "lower_mark_eV": null, "upper_mark_eV": -3.2}, "Cl 3p": {"electrons_per_atom": 5.7, "centre_eV": -2.39, "lower_mark_eV": -3.5, "upper_mark_eV": -1.7}}, "shares_within_0.3_eV_of_the_valence_band_top_percent": {"Cl 3p": 55, "Sn 5s": 36, "Ca 3d": 4, "the rest": 5}, "shares_within_0.3_eV_of_the_conduction_band_bottom_percent": {"Sn 5p": 61, "Cl 3p": 10, "Ca 3d": 10, "the rest": 19}, "shares_of_the_highest_filled_state_percent": {"Cl 3p": 56, "Sn 5s": 36, "Ca 3d": 5, "the rest": 4}, "shares_of_the_lowest_empty_state_percent": {"Sn 5p": 61, "Ca 3d": 8, "Cl 3p": 7, "the rest": 24}}, "ground_state": {"method": "r²SCAN+rVV10", "program": "our DFT code", "energy_above_hull_meV_per_atom": 20, "magnetic_order": "none"}, "notes_on_the_results": {"notes": ["Part of Sn 5p lies far down, among the s bands, which pull its lower mark down to −14.6 eV, and can pull its centre too, which comes out at −5.60 eV, so neither is given as a value.", "The highest energy at which Cs 5p holds most of the states is −7.32 eV, and the next band begins 0.80 eV above that."]}, "run_times": {"this_property": ["Our DFT code, r²SCAN+rVV10 single point with density of states, 2 runs (15 atoms, 48 k-points, 486-point k-mesh for the density of states): 16 to 40 s each on 16 vCPUs.", "Of these, the runs added for the analysis of the shells (methods run: r²SCAN+rVV10) used 4.3 vCPU-minutes.", "Of these, the runs added for the analysis of the band edges (methods run: r²SCAN+rVV10) used 11 vCPU-minutes.", "A calculation may also rest on runs that weren't added for it."]}}